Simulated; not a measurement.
{"series": "β-Hydride elimination from X in SnCl3X, in the gas", "what_changes": "the ligand X", "about": "These values are gathered from the members' own records, and the series may have further members that aren't given here. A pair of members is compared in the methods that have both. The methods disagree on it if two put it in opposite orders, each by more than any stated margin, and it's otherwise too close to tell if one is within that margin. Signs are counted likewise. A percentage is null where the mean size is within the margin. Agreement between methods doesn't show that they're right.", "quantities": [{"quantity": "the reaction's enthalpy at 298 K, in kJ/mol", "methods_and_checks": ["Single points, in Gaussian bases, on PBE0-D3(BJ) structures, with shared vibrational and spin–orbit terms. CCSD(T) is in a triple-zeta basis, with MP2's correction to quadruple zeta. A member may never have been made. The check that follows covers only the members that are marked as within it. On 16 measured enthalpies of reductive elimination (of H2, CH4, SiH4 or a halogen, mostly from groups 13 and 14), ωB97M-V is off by a mean of 11 kJ/mol (3.7%), and passes the marks that were set beforehand."], "members": [{"member": "SnEtCl3 (X = Et)", "ωB97M-V": 132.1, "PBE0-D3(BJ)": 147.1, "r²SCAN-D4": 139.4, "ωB97M(2)": 135.5, "CCSD(T)": 132.3}, {"member": "Sn(nPr)Cl3 (X = nPr, propyl)", "ωB97M-V": 124.5, "PBE0-D3(BJ)": 136.4, "r²SCAN-D4": 128.1, "ωB97M(2)": 127.7, "CCSD(T)": 125.9}, {"member": "Sn(iPr)Cl3 (X = iPr, isopropyl)", "ωB97M-V": 122.1, "PBE0-D3(BJ)": 135.0, "r²SCAN-D4": 127.4, "ωB97M(2)": 126.2, "CCSD(T)": 124.9}, {"member": "Sn(nBu)Cl3 (X = nBu, butyl)", "ωB97M-V": 127.9, "PBE0-D3(BJ)": 139.5, "r²SCAN-D4": 131.1, "ωB97M(2)": 131.3, "CCSD(T)": 129.5}, {"member": "Sn(iBu)Cl3 (X = iBu, isobutyl)", "ωB97M-V": 116.9, "PBE0-D3(BJ)": 126.3, "r²SCAN-D4": 117.9, "ωB97M(2)": 120.8, "CCSD(T)": 120.2}, {"member": "Sn(tBu)Cl3 (X = tBu, tert-butyl)", "ωB97M-V": 117.4, "PBE0-D3(BJ)": 128.0, "r²SCAN-D4": 121.0, "ωB97M(2)": 122.1, "CCSD(T)": 122.1}, {"member": "Sn(vinyl)Cl3 (X = vinyl, vinyl)", "ωB97M-V": 171.6, "PBE0-D3(BJ)": 191.3, "r²SCAN-D4": 182.6, "ωB97M(2)": 169.7, "CCSD(T)": 169.2}, {"member": "SnCl3(NHMe) (X = NHMe, methylamido)", "ωB97M-V": 108.9, "PBE0-D3(BJ)": 121.0, "r²SCAN-D4": 117.6, "ωB97M(2)": 113.0, "CCSD(T)": 109.0}, {"member": "SnCl3(NHEt) (X = NHEt, ethylamido)", "ωB97M-V": 93.7, "PBE0-D3(BJ)": 102.7, "r²SCAN-D4": 98.4, "ωB97M(2)": 98.0, "CCSD(T)": 96.2}, {"member": "SnCl3(NHiPr) (X = NHiPr, isopropylamido)", "ωB97M-V": 86.9, "PBE0-D3(BJ)": 93.7, "r²SCAN-D4": 88.8, "ωB97M(2)": 91.6, "CCSD(T)": 91.0}, {"member": "SnCl3(NMe2) (X = NMe2, dimethylamido)", "ωB97M-V": 96.8, "PBE0-D3(BJ)": 106.9, "r²SCAN-D4": 102.4, "ωB97M(2)": 101.8, "CCSD(T)": 99.1}, {"member": "SnCl3(NEtMe) (X = NEtMe, ethylmethylamido)", "ωB97M-V": 80.9, "PBE0-D3(BJ)": 87.8, "r²SCAN-D4": 82.7, "ωB97M(2)": 85.6, "CCSD(T)": 84.7}, {"member": "SnCl3(NEt2) (X = NEt2, diethylamido)", "ωB97M-V": 83.6, "PBE0-D3(BJ)": 90.2, "r²SCAN-D4": 84.7, "ωB97M(2)": 87.6, "CCSD(T)": 87.2}, {"member": "SnCl3(NiPr2) (X = NiPr2, diisopropylamido)", "ωB97M-V": 78.1, "PBE0-D3(BJ)": 82.3, "r²SCAN-D4": 74.3, "ωB97M(2)": 82.2, "CCSD(T)": 82.2}, {"member": "SnCl3(OMe) (X = OMe, methoxo)", "ωB97M-V": 101.0, "PBE0-D3(BJ)": 108.7, "r²SCAN-D4": 112.4, "ωB97M(2)": 104.5, "CCSD(T)": 102.3}, {"member": "SnCl3(OEt) (X = OEt, ethoxo)", "ωB97M-V": 80.7, "PBE0-D3(BJ)": 85.4, "r²SCAN-D4": 87.5, "ωB97M(2)": 84.9, "CCSD(T)": 85.1}, {"member": "SnCl3(OiPr) (X = OiPr, isopropoxo)", "ωB97M-V": 68.6, "PBE0-D3(BJ)": 71.2, "r²SCAN-D4": 73.2, "ωB97M(2)": 74.7, "CCSD(T)": 76.0}, {"member": "SnCl3(O2CH) (X = O2CH, formato)", "ωB97M-V": 18.0, "PBE0-D3(BJ)": 15.4, "r²SCAN-D4": 20.4, "ωB97M(2)": 17.4, "CCSD(T)": 17.2}], "agreement": {"margin": 4.0, "all methods": {"on_each_member's_sign": {"agree": 18, "disagree": 0}, "on_each_pair's_order": {"agree": 134, "disagree": 0, "too_close_to_tell": 19}}, "PBE0-D3(BJ) against ωB97M-V": {"on_each_member's_sign": {"agree": 18, "disagree": 0}, "on_each_pair's_order": {"agree": 142, "disagree": 0, "too_close_to_tell": 11}, "mean_difference": 8.84, "mean_absolute_difference_as_percent_of_the_mean_size": 9.1, "mean_absolute_difference_in_changes_between_members_as_percent_of_their_mean_size": 15.8}, "r²SCAN-D4 against ωB97M-V": {"on_each_member's_sign": {"agree": 18, "disagree": 0}, "on_each_pair's_order": {"agree": 138, "disagree": 0, "too_close_to_tell": 15}, "mean_difference": 4.46, "mean_absolute_difference_as_percent_of_the_mean_size": 4.9, "mean_absolute_difference_in_changes_between_members_as_percent_of_their_mean_size": 11.8}, "ωB97M(2) against ωB97M-V": {"on_each_member's_sign": {"agree": 18, "disagree": 0}, "on_each_pair's_order": {"agree": 142, "disagree": 0, "too_close_to_tell": 11}, "mean_difference": 3.61, "mean_absolute_difference_as_percent_of_the_mean_size": 3.9, "mean_absolute_difference_in_changes_between_members_as_percent_of_their_mean_size": 5.0}, "CCSD(T) against ωB97M-V": {"on_each_member's_sign": {"agree": 18, "disagree": 0}, "on_each_pair's_order": {"agree": 139, "disagree": 0, "too_close_to_tell": 14}, "mean_difference": 2.47, "mean_absolute_difference_as_percent_of_the_mean_size": 2.8, "mean_absolute_difference_in_changes_between_members_as_percent_of_their_mean_size": 7.3}}}, {"quantity": "the saddle point's enthalpy over the separate reactants at 298 K, in kJ/mol", "methods_and_checks": ["Single points, in Gaussian bases, on PBE0-D3(BJ) structures, with shared vibrational and spin–orbit terms. CCSD(T) is in a triple-zeta basis, with MP2's correction to quadruple zeta. A member may never have been made. The check that follows covers only the members that are marked as within it. A check on 9 measured activation energies (of β-hydride elimination from alkyls of B, Al and Ga, and of the decay of SiH4, Si2H6 and GeH4) missed its marks, as only 5 gave a saddle in PBE0. With ωB97M-V added for such saddles, 9 of the same cases give one, and ωB97M-V is off by a mean of 10 kJ/mol (6.3%), and most on Si2H6, whose saddle lies under its products. Its changes between like molecules are 83% off, and too few are clear for a verdict."], "members": [{"member": "SnEtCl3 (X = Et)", "ωB97M-V": 313.0, "PBE0-D3(BJ)": 309.3, "r²SCAN-D4": 297.5, "ωB97M(2)": 318.2, "CCSD(T)": 317.9}, {"member": "Sn(nPr)Cl3 (X = nPr, propyl)", "ωB97M-V": 287.2, "PBE0-D3(BJ)": 281.4, "r²SCAN-D4": 268.3, "ωB97M(2)": 292.2, "CCSD(T)": 293.7}, {"member": "Sn(iPr)Cl3 (X = iPr, isopropyl)", "ωB97M-V": 315.2, "PBE0-D3(BJ)": 308.7, "r²SCAN-D4": 297.8, "ωB97M(2)": 320.4, "CCSD(T)": 320.3}, {"member": "Sn(nBu)Cl3 (X = nBu, butyl)", "ωB97M-V": 282.7, "PBE0-D3(BJ)": 277.2, "r²SCAN-D4": 264.6, "ωB97M(2)": 287.7, "CCSD(T)": 289.2}, {"member": "Sn(iBu)Cl3 (X = iBu, isobutyl)", "ωB97M-V": 261.0, "PBE0-D3(BJ)": 254.0, "r²SCAN-D4": 240.4, "ωB97M(2)": 266.5, "CCSD(T)": 269.9}, {"member": "Sn(tBu)Cl3 (X = tBu, tert-butyl)", "ωB97M-V": 317.2, "PBE0-D3(BJ)": 309.6, "r²SCAN-D4": 300.5, "ωB97M(2)": 322.3, "CCSD(T)": 322.1}, {"member": "Sn(vinyl)Cl3 (X = vinyl, vinyl)", "ωB97M-V": 353.2, "PBE0-D3(BJ)": 352.1, "r²SCAN-D4": 339.4, "ωB97M(2)": 357.9, "CCSD(T)": 360.2}, {"member": "SnCl3(NHMe) (X = NHMe, methylamido)", "ωB97M-V": 254.0, "PBE0-D3(BJ)": 248.0, "r²SCAN-D4": 234.6, "ωB97M(2)": 259.2, "CCSD(T)": 258.8}, {"member": "SnCl3(NHEt) (X = NHEt, ethylamido)", "ωB97M-V": 226.0, "PBE0-D3(BJ)": 217.6, "r²SCAN-D4": 204.4, "ωB97M(2)": 230.7, "CCSD(T)": 232.1}, {"member": "SnCl3(NHiPr) (X = NHiPr, isopropylamido)", "ωB97M-V": 210.2, "PBE0-D3(BJ)": 202.7, "r²SCAN-D4": 189.3, "ωB97M(2)": 214.6, "CCSD(T)": 216.8}, {"member": "SnCl3(NMe2) (X = NMe2, dimethylamido)", "ωB97M-V": 246.2, "PBE0-D3(BJ)": 239.1, "r²SCAN-D4": 226.2, "ωB97M(2)": 250.6, "CCSD(T)": 249.9}, {"member": "SnCl3(NEtMe) (X = NEtMe, ethylmethylamido)", "ωB97M-V": 220.4, "PBE0-D3(BJ)": 211.8, "r²SCAN-D4": 198.6, "ωB97M(2)": 224.5, "CCSD(T)": 225.3}, {"member": "SnCl3(NEt2) (X = NEt2, diethylamido)", "ωB97M-V": 222.6, "PBE0-D3(BJ)": 213.7, "r²SCAN-D4": 200.8, "ωB97M(2)": 226.1, "CCSD(T)": 226.7}, {"member": "SnCl3(NiPr2) (X = NiPr2, diisopropylamido)", "ωB97M-V": 206.7, "PBE0-D3(BJ)": 198.3, "r²SCAN-D4": 184.8, "ωB97M(2)": 210.2, "CCSD(T)": 211.8}, {"member": "SnCl3(OMe) (X = OMe, methoxo)", "ωB97M-V": 228.5, "PBE0-D3(BJ)": 221.3, "r²SCAN-D4": 213.3, "ωB97M(2)": 234.1, "CCSD(T)": 234.3}, {"member": "SnCl3(OEt) (X = OEt, ethoxo)", "ωB97M-V": 205.2, "PBE0-D3(BJ)": 196.5, "r²SCAN-D4": 186.9, "ωB97M(2)": 209.9, "CCSD(T)": 211.5}, {"member": "SnCl3(OiPr) (X = OiPr, isopropoxo)", "ωB97M-V": 183.6, "PBE0-D3(BJ)": 176.3, "r²SCAN-D4": 166.0, "ωB97M(2)": 190.2, "CCSD(T)": 193.0}, {"member": "SnCl3(O2CH) (X = O2CH, formato)", "ωB97M-V": 178.0, "PBE0-D3(BJ)": 160.1, "r²SCAN-D4": 152.8, "ωB97M(2)": 179.2, "CCSD(T)": 179.3}], "agreement": {"margin": 4.0, "all methods": {"on_each_member's_sign": {"agree": 18, "disagree": 0}, "on_each_pair's_order": {"agree": 143, "disagree": 0, "too_close_to_tell": 10}}, "PBE0-D3(BJ) against ωB97M-V": {"on_each_member's_sign": {"agree": 18, "disagree": 0}, "on_each_pair's_order": {"agree": 145, "disagree": 0, "too_close_to_tell": 8}, "mean_difference": -7.4, "mean_absolute_difference_as_percent_of_the_mean_size": 3.0, "mean_absolute_difference_in_changes_between_members_as_percent_of_their_mean_size": 5.3}, "r²SCAN-D4 against ωB97M-V": {"on_each_member's_sign": {"agree": 18, "disagree": 0}, "on_each_pair's_order": {"agree": 143, "disagree": 0, "too_close_to_tell": 10}, "mean_difference": -19.1, "mean_absolute_difference_as_percent_of_the_mean_size": 7.6, "mean_absolute_difference_in_changes_between_members_as_percent_of_their_mean_size": 5.7}, "ωB97M(2) against ωB97M-V": {"on_each_member's_sign": {"agree": 18, "disagree": 0}, "on_each_pair's_order": {"agree": 146, "disagree": 0, "too_close_to_tell": 7}, "mean_difference": 4.64, "mean_absolute_difference_as_percent_of_the_mean_size": 1.9, "mean_absolute_difference_in_changes_between_members_as_percent_of_their_mean_size": 2.0}, "CCSD(T) against ωB97M-V": {"on_each_member's_sign": {"agree": 18, "disagree": 0}, "on_each_pair's_order": {"agree": 146, "disagree": 0, "too_close_to_tell": 7}, "mean_difference": 5.66, "mean_absolute_difference_as_percent_of_the_mean_size": 2.3, "mean_absolute_difference_in_changes_between_members_as_percent_of_their_mean_size": 3.4}}}]}